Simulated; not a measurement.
{"defect": "interstitial O", "place": "0.2 Å into the monolayer MoS₂ from interface 1, monolayer MoS₂ under amorphous Al₂O₃", "stack": "amorphous Al₂O₃ on monolayer MoS₂", "series": ["interstitial O in a stack of amorphous Al₂O₃ on monolayer MoS₂, by its depth at interface 1, monolayer MoS₂ under amorphous Al₂O₃"], "model": "The clean cell has 210 atoms and is 12.7 × 11.0 Å in the plane. It repeats 6 Å of monolayer MoS₂ and 13 Å of amorphous Al₂O₃, with no vacuum. The periodic stack alternates unstrained monolayer MoS₂ with amorphous Al₂O₃, whose outermost O atoms are 11 Å apart, across van der Waals gaps. The oxide's faces have 2.9 hydroxyl groups per nm². The oxide was melted and quenched alone, between flat walls, on the learned potential NEP89, and then annealed on the learned potential PET-MAD, while a restraint kept the film from polarising along the normal. This one was chosen from 8 that r²SCAN+rVV10 relaxed, by their energies, gaps, built-in fields and odd coordinations. r²SCAN+rVV10 aged it by keeping whichever of 168 local disturbances lowered it, and relaxed its atoms and its period. It is one model of many possible local structures. The disorder of so small a cell leaves a built-in field of about 0.4 V/nm in the film, in HSE06, which shifts its levels with depth.", "method": "Plane-wave PAW DFT in our DFT code, with waves that fade out about a cutoff of 510 eV and end at 561, the one k-point (¼, ¼, ¼) and 0.01 eV of Gaussian smearing. The meta-GGA r²SCAN and the screened hybrid HSE06 each relaxed all the atoms, at a fixed lattice. In this stack r²SCAN has rVV10 and HSE06 has D3(BJ), and the others have no dispersion. In the model that corrects for periodic images, the sheet has its bulk crystal's permittivities over one layer's spacing, and a further 0.6 Å of vacuum, with smoothed edges, parts it from the insulator on each side. That width was fitted to the far atoms' potentials in 58 charged states of such stacks with glasses, and in five with h-BN. The learned potential PET-MAD, which knows no charge, relaxed 76 starts near this site and proposed 27 forms. Rough neutral single points, and then the relaxed states' orbitals, suggested which charges could be stable with the Fermi level between about -0.2 and 2.4 eV on HSE06's scale below. No charge past ±4 was tried, nor past ±2 in a cell that differs from the clean one only by an O atom or an added H. r²SCAN relaxed the likeliest forms, and some that were built by rule, with the charge +2, +1, 0, −1 or −2. In each charge that it held, it also relaxed any new form among the lowest two that another learned potential found from those forms and 32 or more distortions. That search had two rounds, whose starts and forms are counted together, repeats included. The second had more and other distortions, and handed up to twice as many forms to r²SCAN. HSE06 relaxed the lowest of them and further starts, with the charge +1, 0, −1 or −2. Each charge's lowest state was then solved again, in every functional, with a free spin and a search for lower electronic states. A charge counts only if it stays at the defect. Its periodic images are removed by this study's own solution of Komsa and Pasquarello's model, with a Gaussian charge and a fitted dipole between layers of calculated permittivity, lined up at the far atoms. As a check, HSE06 relaxed each state again in a cell of twice the area, without that search. A layer's band edges are calculated apart, in the same functional on a k-mesh, and lined up by the potential at its inner atoms. They are the bulk material's, and lack a thin layer's confinement, though a monolayer's are those of the lone sheet. A crystal's have r²SCAN's shift from spin–orbit coupling, which nothing else has, and a glass's lie in the tails of its bands. No energy has vibrations or temperature.", "known_errors": "Against 10 measured levels of dangling bonds at Si and SiC under SiO₂, HSE06 was 0.58 eV off on average (28% of the gap). That failed our check, as it did no better between like cases than predicting no change. On Si its +1/0 levels were on average 0.31 eV too low (28%), and its 0/−1 levels 0.13 eV too high (12%). On SiC those of a C adatom over a second-layer C, which may not be the measured centre, were 2.01 eV too high (62%). Against 46 measured levels of main-group defects in bulk crystals, placed in the middle of such stacks' channels, HSE06 gave a value for 43, and was 0.13 eV off on average (7% of the gap). That missed our marks, but beat predicting no change between like cases. Against 24 measured levels of transition metals placed likewise, HSE06 was 0.18 eV off on average (13% of the gap). That passed our check. Against 9 measured levels in insulators, which are less surely assigned, HSE06 gave a value for 7, and was 0.54 eV off on average (8% of the insulator's calculated gap), mostly too low. That missed our marks, but beat predicting no change between like cases. Against 36 measured valence offsets at insulators, HSE06 was 0.73 eV off on average (36% of their size), mostly too low. That missed our marks, but beat predicting no change between like cases. HSE06's isotropic hyperfine couplings were a median of 22% from 9 measured ones. That missed our marks, but beat predicting no change between like cases. This stack's HSE06 barrier for holes from MoS₂ into amorphous Al₂O₃, as a mean over its interfaces, is 2.48 eV (75%) under one laboratory's measurement, which was probably on sapphire. A 4×4 k-mesh moved r²SCAN's formation energies of seven defects by up to 0.03 eV (about 1%) in a stack on Si that is 12 Å wide, and a Si vacancy's by 0.18 eV (about 5%) in one of 11 Å. The search for forms had one round unless the method says two, and it can miss a lower one, above all in a glass. After one round, a harder search put some charge over 0.1 eV lower in r²SCAN in 18 of 70 random defects, by 0.55 eV on average (19% of those formation energies) and up to 1.3. After two, a third round did so in 8 of 50 others, by 0.47 eV on average (23% of those formation energies) and up to 1.0. A state with fewer than two unpaired electrons had our DFT code's light search for lower electronic states, and its standard one lowered none of 180 such states. In 139 defects, VASP's r²SCAN levels on the same structures differed by 0.02 eV on average (0.8% of the first layer's HSE06 gap).", "notes": ["In charge 0, −1 and −2 the atoms ended in different forms in HSE06 and r²SCAN, so part of their difference is one of structure.", "In HSE06's charge −1 and −2 the stack has rebonded well beyond the defect, and an atom over 5 Å away has moved by over 1 Å. Its energy and levels include that rearrangement.", "In HSE06's charge 0, −1 and −2 the whole sheet has slid along the film, as only so small a cell allows. That is in its energy.", "In HSE06's charge 0 the added atom has pushed one of the stack's own over 2 Å away. The place given is the added atom's, and the trap may lie several Å from it.", "In HSE06's charge 0, −1 and −2 the atoms that have moved or rebonded reach nearly or right across the cell, so that form may need its own periodic images. ", "At a level outside the gap of monolayer MoS₂, one of the two charges would in time give its carrier to those bands. It stays at the defect here, since this thin cell's gap is wider or its own atoms hold it."], "conventions": "Edges, levels and orbitals count from each functional's own valence edge of monolayer MoS₂, where that layer comes nearest to the defect. A formation energy has the Fermi level there, and exchanges atoms with O₂ molecules. Atoms keep their numbers in the clean stack. The near atoms' places count from the defect's centre, with z across the layers. Each is at its periodic image nearest that, so a bond may cross the cell's edge. An IAO charge is an atom's charge in our DFT code's intrinsic atomic orbitals. A distortion leaves out any shift of the whole sheet against the film.", "band_edges_eV": {"HSE06": {"monolayer MoS₂": {"valence": 0.0, "conduction": 2.12}, "amorphous Al₂O₃": {"valence": -0.54, "conduction": 4.9}}, "HISS": {"monolayer MoS₂": {"valence": 0.0, "conduction": 2.14}, "amorphous Al₂O₃": {"valence": -1.05, "conduction": 5.45}}, "TASK": {"monolayer MoS₂": {"valence": 0.0, "conduction": 1.76}, "amorphous Al₂O₃": {"valence": -0.03, "conduction": 6.09}}, "r²SCAN": {"monolayer MoS₂": {"valence": 0.0, "conduction": 1.73}, "amorphous Al₂O₃": {"valence": -0.01, "conduction": 4.28}}}, "lowest held charges as the Fermi level rises through the gap of monolayer MoS₂": {"HSE06": ["0"], "HISS": ["0"], "TASK": ["0"], "r²SCAN": ["0"]}, "charge_transition_levels": [{"charges": "0/−1", "eV": {"HSE06": 2.3, "r²SCAN": 1.92}, "against monolayer MoS₂": {"over the conduction edge": ["HSE06", "r²SCAN"]}, "in_HSE06": {"both_charges_can_be_the_lowest": false, "note": "The two charges differ in their bonds, so the distortion and any relaxation energy include that rebonding, which may have a barrier.", "from the edges of monolayer MoS₂, eV": {"over_valence": 2.3, "under_conduction": -0.18}, "from the edges of amorphous Al₂O₃, eV": {"over_valence": 2.84, "under_conduction": 2.6}, "at the fixed atoms of charge −1": {"vertical_level_eV": 1.72, "relaxation_energy_eV": 0.58}}}, {"charges": "0/−2", "eV": {"HSE06": 2.27, "TASK": 2.3, "r²SCAN": 1.89}, "against monolayer MoS₂": {"over the conduction edge": ["HSE06", "TASK", "r²SCAN"]}, "in_HSE06": {"both_charges_can_be_the_lowest": true, "note": "The two charges differ in their bonds, so the distortion and any relaxation energy include that rebonding, which may have a barrier.", "from the edges of monolayer MoS₂, eV": {"over_valence": 2.27, "under_conduction": -0.15}, "from the edges of amorphous Al₂O₃, eV": {"over_valence": 2.81, "under_conduction": 2.63}}}, {"charges": "−1/−2", "eV": {"HSE06": 2.23}, "against monolayer MoS₂": {"over the conduction edge": ["HSE06", "r²SCAN"]}, "in_HSE06": {"both_charges_can_be_the_lowest": false, "mass_weighted_distortion_angstrom_root_u": 1.8, "from the edges of monolayer MoS₂, eV": {"over_valence": 2.23, "under_conduction": -0.11}, "from the edges of amorphous Al₂O₃, eV": {"over_valence": 2.77, "under_conduction": 2.67}, "at the fixed atoms of charge −2": {"vertical_level_eV": 1.98, "relaxation_energy_eV": 0.25}}}], "U = E(q+1) + E(q−1) − 2E(q), in eV, by q": {"−1": {"HSE06": -0.07, "r²SCAN": -0.08}}, "charge_states": [{"charge": "0", "formation_energy_eV": {"HSE06": -0.73, "HISS": -0.57, "r²SCAN": -0.71}, "in_HSE06": {"net_spin_moment_mu_B": 0, "atoms": [{"atom": "O211", "bonds_angstrom": {"S39": 1.476}, "iao_charge": -0.84}], "new_bonds_angstrom": {"S39–O211": 1.48}, "largest_move_of_a_host_atom_angstrom": {"within 5 Å": 3.11, "beyond": 3.11}, "included_correction_for_periodic_images_eV": -0.01, "near_atoms_angstrom": {"O211": [0.0, 0.0, 0.0], "S39": [-0.02, -0.04, -1.48], "H205": [1.47, -0.17, 1.0], "O146": [1.82, -0.45, 1.86], "O202": [-1.09, -0.24, 2.74], "Al85": [0.43, -1.29, 2.71], "S18": [1.55, 2.7, -1.32], "S7": [-1.6, 2.7, -1.33], "S46": [3.15, -0.05, -1.33], "Mo17": [-0.02, 1.83, -2.9], "S27": [-3.19, -0.06, -1.32], "Mo45": [1.6, -0.98, -2.9], "S36": [1.56, -2.79, -1.33], "Mo38": [-1.64, -0.99, -2.89], "S24": [-1.6, -2.79, -1.32], "O158": [-0.06, -2.81, 2.14], "Al70": [-1.18, 1.36, 3.48]}}, "higher_forms_without_the_electronic_search": {"HSE06": [{"eV_higher": 0.19, "net_spin_moment_mu_B": 0, "new_bonds_angstrom": {"S13–O211": 1.47, "Al88–O211": 2.19}}], "r²SCAN": [{"eV_higher": 0.07, "net_spin_moment_mu_B": 0, "new_bonds_angstrom": {"S13–O211": 1.48, "Al88–O211": 2.18}}, {"eV_higher": 0.1, "net_spin_moment_mu_B": 0, "new_bonds_angstrom": {"S24–O211": 1.48}}, {"eV_higher": 1.48, "net_spin_moment_mu_B": 0, "new_bonds_angstrom": {"S27–O211": 1.58, "Mo38–O211": 2.14}, "broken_bonds_angstrom": {"S27–Mo38": 3.06}}, {"eV_higher": 1.53, "net_spin_moment_mu_B": 0, "new_bonds_angstrom": {"S24–O211": 1.56, "Mo35–O211": 2.15}, "broken_bonds_angstrom": {"S24–Mo35": 3.03}}, {"eV_higher": 1.58, "net_spin_moment_mu_B": 0, "new_bonds_angstrom": {"S27–O211": 1.56, "Mo38–O211": 2.15}, "broken_bonds_angstrom": {"S27–Mo38": 3.03}}]}}, {"charge": "−1", "formation_energy_eV": {"HSE06": 1.57, "r²SCAN": 1.21}, "in_HSE06": {"net_spin_moment_mu_B": 1, "atoms": [{"atom": "O211", "bonds_angstrom": {"S27": 1.506, "Al52": 2.024}, "bond_angles_degrees": [152.2], "iao_charge": -0.81}, {"atom": "Mo6", "bonds_angstrom": {"S27": 2.325, "S28": 2.386, "S3": 2.396, "S7": 2.409, "S2": 2.421, "S8": 2.421}, "iao_charge": 0.33, "iao_charge_in_the_clean_stack": 0.4}, {"atom": "Al52", "bonds_angstrom": {"O127": 1.772, "O167": 1.789, "O193": 1.8, "O159": 1.887, "O211": 2.024}, "iao_charge": 1.3, "iao_charge_in_the_clean_stack": 1.33}, {"atom": "O163", "bonds_angstrom": {"Al70": 1.717, "Al97": 1.736}, "bond_angles_degrees": [114.7], "iao_charge": -0.95, "iao_charge_in_the_clean_stack": -0.89}, {"atom": "Al103", "bonds_angstrom": {"O183": 1.764, "O111": 1.819, "O159": 1.825, "O190": 1.849, "O177": 2.187}, "iao_charge": 1.33, "iao_charge_in_the_clean_stack": 1.34}, {"atom": "O116", "bonds_angstrom": {"Al72": 1.831, "Al108": 1.858, "Al61": 1.981, "Al66": 2.117}, "bond_angles_degrees": [82.4, 88.3, 91.2, 95.7, 124.3, 147.2], "iao_charge": -0.88, "iao_charge_in_the_clean_stack": -0.85}], "new_bonds_angstrom": {"S27–O211": 1.51, "Al49–O129": 2.04, "Al52–O211": 2.02, "Al58–O141": 2.14, "Al66–O116": 2.12, "Al99–O135": 2.01, "Al103–O177": 2.19}, "broken_bonds_angstrom": {"Al52–O163": 3.1, "Al103–O116": 2.94}, "largest_move_of_a_host_atom_angstrom": {"within 5 Å": 1.44, "beyond": 1.44}, "hirshfeld_spins": {"Mo6": 0.39, "Mo9": 0.13, "Mo20": 0.12}, "hyperfine_couplings_MHz": [{"atom": "S27", "isotope": "S-33", "isotropic": 94.9, "principal_values": [92.4, 95.7, 96.5]}, {"atom": "O211", "isotope": "O-17", "isotropic": -19.7, "principal_values": [-30.4, -14.8, -13.8]}, {"atom": "Mo6", "isotope": "Mo-95", "isotropic": 6.4, "principal_values": [-19.2, 13.6, 24.9]}, {"atom": "Mo9", "isotope": "Mo-95", "isotropic": 4.6, "principal_values": [-3.9, 4.1, 13.5]}], "localised_orbitals": [{"eV": 1.79, "spin": "up", "filling": 1.0, "share_on_the_near_atoms": 0.35, "largest_shares": {"Mo6": 0.22, "Mo9": 0.12, "Mo20": 0.12, "S27": 0.05}}], "included_correction_for_periodic_images_eV": 0.05, "near_atoms_angstrom": {"S39": [-0.35, 1.31, -1.24], "H205": [1.8, -1.04, 0.85], "S36": [1.23, -1.42, -1.28], "S24": [-1.94, -1.45, -1.24], "O146": [1.96, -0.98, 1.81], "O202": [-0.94, -0.67, 2.63], "Mo45": [1.22, 0.42, -2.81], "Al85": [0.56, -1.73, 2.71], "S46": [2.8, 1.32, -1.26], "O163": [-1.35, 2.19, 2.15], "Mo38": [-1.94, 0.38, -2.78], "Al70": [-0.88, 0.99, 3.28], "O211": [-3.52, 1.05, 0.24], "O158": [0.1, -3.23, 2.07], "S27": [-3.54, 1.23, -1.25], "Mo17": [-0.37, 3.15, -2.76], "S18": [1.22, 4.08, -1.24], "O167": [-3.97, -0.46, 2.31], "S7": [-1.96, 4.08, -1.23], "Al97": [-1.08, 3.82, 2.68], "Al52": [-4.31, 1.28, 2.09], "O177": [-2.06, 0.99, 4.66], "Mo6": [-3.54, 3.04, -2.72], "O193": [-4.25, 3.04, 1.69], "S28": [-3.54, 1.28, -4.32], "O190": [-1.63, 3.61, 4.42], "O159": [-4.47, 1.59, 3.94], "S8": [-1.99, 4.05, -4.28], "Al103": [-3.28, 2.8, 4.6], "O127": [-6.01, 0.89, 1.8], "S2": [-5.13, 4.1, -1.24], "O183": [-4.3, 4.11, 4.01], "O111": [-2.76, 2.53, 6.33], "S3": [-5.08, 4.06, -4.24], "Al108": [-4.75, -5.4, 4.87], "Al66": [-3.51, 3.31, 7.67], "O116": [-3.99, 4.97, 6.45], "Al72": [-3.42, -4.93, 7.81], "Al61": [-5.88, 4.91, 7.03]}}, "higher_forms_without_the_electronic_search": {"r²SCAN": [{"eV_higher": 0.05, "net_spin_moment_mu_B": 1, "new_bonds_angstrom": {"S27–O211": 1.5, "Al49–O129": 2.14, "Al99–O135": 2.1}}, {"eV_higher": 0.11, "net_spin_moment_mu_B": 1, "new_bonds_angstrom": {"S24–O211": 1.49}}, {"eV_higher": 0.3, "net_spin_moment_mu_B": 1, "new_bonds_angstrom": {"S39–O211": 1.59, "Al97–O211": 1.88}, "broken_bonds_angstrom": {"Al97–O190": 2.66}}, {"eV_higher": 1.33, "net_spin_moment_mu_B": 1, "new_bonds_angstrom": {"S13–O211": 1.57, "Mo23–O211": 2.14}, "broken_bonds_angstrom": {"S13–Mo23": 3.11}}, {"eV_higher": 1.37, "net_spin_moment_mu_B": 1, "new_bonds_angstrom": {"S24–O211": 1.56, "Mo38–O211": 2.21}}]}}, {"charge": "−2", "formation_energy_eV": {"HSE06": 3.81, "r²SCAN": 3.06}, "in_HSE06": {"net_spin_moment_mu_B": 0, "atoms": [{"atom": "O211", "bonds_angstrom": {"S27": 1.534, "Al52": 1.916}, "bond_angles_degrees": [150.1], "iao_charge": -0.83}, {"atom": "Al52", "bonds_angstrom": {"O127": 1.779, "O167": 1.803, "O193": 1.811, "O211": 1.916, "O159": 1.927}, "iao_charge": 1.29, "iao_charge_in_the_clean_stack": 1.33}, {"atom": "O163", "bonds_angstrom": {"Al70": 1.712, "Al97": 1.731}, "bond_angles_degrees": [115.6], "iao_charge": -0.95, "iao_charge_in_the_clean_stack": -0.89}, {"atom": "Al103", "bonds_angstrom": {"O183": 1.763, "O159": 1.819, "O111": 1.824, "O190": 1.851, "O177": 2.198}, "iao_charge": 1.33, "iao_charge_in_the_clean_stack": 1.34}, {"atom": "O116", "bonds_angstrom": {"Al72": 1.83, "Al108": 1.86, "Al61": 1.984, "Al66": 2.118}, "bond_angles_degrees": [82.4, 88.2, 91.2, 95.8, 124.4, 147.1], "iao_charge": -0.88, "iao_charge_in_the_clean_stack": -0.85}], "new_bonds_angstrom": {"S27–O211": 1.53, "Al49–O129": 2.04, "Al52–O211": 1.92, "Al58–O141": 2.11, "Al66–O116": 2.12, "Al99–O135": 2.0, "Al103–O177": 2.2}, "broken_bonds_angstrom": {"Al52–O163": 3.08, "Al103–O116": 2.94}, "largest_move_of_a_host_atom_angstrom": {"within 5 Å": 1.52, "beyond": 1.49}, "localised_orbitals": [{"eV": 2.22, "spin": "both", "filling": 1.0, "share_on_the_near_atoms": 0.37, "largest_shares": {"Mo6": 0.15, "Mo20": 0.09, "Mo9": 0.08, "S27": 0.06}}], "included_correction_for_periodic_images_eV": 0.13, "near_atoms_angstrom": {"S39": [-0.33, 1.33, -1.26], "H205": [1.8, -1.04, 0.85], "S36": [1.26, -1.41, -1.3], "S24": [-1.91, -1.42, -1.26], "O146": [1.95, -0.98, 1.8], "O202": [-0.95, -0.68, 2.64], "Mo45": [1.25, 0.43, -2.83], "Al85": [0.55, -1.74, 2.71], "O163": [-1.36, 2.19, 2.17], "S46": [2.83, 1.34, -1.28], "Mo38": [-1.96, 0.43, -2.79], "Al70": [-0.89, 0.98, 3.29], "O211": [-3.49, 1.03, 0.33], "O158": [0.1, -3.24, 2.09], "S27": [-3.51, 1.24, -1.19], "Mo17": [-0.35, 3.16, -2.79], "S18": [1.25, 4.09, -1.27], "O167": [-4.0, -0.48, 2.35], "S7": [-1.95, 4.1, -1.26], "Al97": [-1.1, 3.82, 2.68], "Al52": [-4.3, 1.27, 2.05], "O177": [-2.05, 0.98, 4.68], "O193": [-4.3, 3.05, 1.69], "O190": [-1.63, 3.62, 4.43], "O159": [-4.46, 1.58, 3.95], "Al103": [-3.29, 2.8, 4.61], "O127": [-6.02, 0.88, 1.82], "O183": [-4.31, 4.11, 4.02], "O111": [-2.76, 2.53, 6.33], "Al108": [-4.76, -5.4, 4.88], "Al66": [-3.52, 3.31, 7.68], "O116": [-4.0, 4.97, 6.46], "Al72": [-3.43, -4.93, 7.82], "Al61": [-5.89, 4.91, 7.04]}}, "higher_forms_without_the_electronic_search": {"HSE06": [{"eV_higher": 0.04, "net_spin_moment_mu_B": 0, "new_bonds_angstrom": {"S39–O211": 1.62, "Al97–O211": 1.81}, "broken_bonds_angstrom": {"Al97–O190": 2.74}}], "r²SCAN": [{"eV_higher": 0.1, "net_spin_moment_mu_B": 0, "new_bonds_angstrom": {"S13–O211": 1.52, "Al49–O129": 2.13, "Al58–O141": 2.1, "Al88–O211": 1.95, "Al99–O135": 2.1}}, {"eV_higher": 0.3, "net_spin_moment_mu_B": 0, "new_bonds_angstrom": {"S24–O211": 1.56, "Al49–O129": 2.14, "Al91–O211": 1.81, "Al99–O135": 2.1}, "broken_bonds_angstrom": {"Al91–O131": 2.61}}, {"eV_higher": 0.34, "net_spin_moment_mu_B": 0, "new_bonds_angstrom": {"S24–O211": 1.56, "Al49–O129": 2.14, "Al58–O141": 2.16, "Al91–O211": 1.83, "Al99–O135": 2.1}, "broken_bonds_angstrom": {"Al91–O131": 2.55, "Al108–O135": 2.49}}, {"eV_higher": 0.46, "net_spin_moment_mu_B": 0, "new_bonds_angstrom": {"S24–O211": 1.62, "Al91–O211": 1.77}, "broken_bonds_angstrom": {"Al91–O131": 2.66}}, {"eV_higher": 1.65, "net_spin_moment_mu_B": 0, "new_bonds_angstrom": {"S24–O211": 1.56, "Mo38–O211": 2.22, "Al58–O141": 2.08}}]}}], "to_add_to_HSE06's_formation_energies_eV": {"with O from amorphous Al₂O₃ that is in equilibrium with the element Al": 5.04}, "charges_tried_and_not_held": {"HSE06": {"+1": "a hole lay in the stack's own filled states, wholly or in part"}, "HISS": {"−1": "the charge or a change of bonds went elsewhere in the stack", "−2": "the charge or a change of bonds went elsewhere in the stack"}, "TASK": {"−1": "an electron lay in the stack's own empty states, wholly or in part"}, "r²SCAN": {"+2": "a hole lay in the stack's own filled states, wholly or in part"}}, "agreement_of_the_functionals": {"values_of_U_of_one_sign": "1 of 1", "formation_energies_of_one_sign": "3 of 3"}, "run_times": ["r²SCAN relaxation in our DFT code (210 atoms): 71 s on 16 vCPUs (AMD EPYC).", "search of the defect's forms with the learned potential PET-MAD, 2 runs (211 atoms): 208 to 242 s each on 16 vCPUs (Intel Xeon).", "r²SCAN single point with a search for lower states in our DFT code (210 atoms): 210 s on 16 vCPUs (AMD EPYC).", "r²SCAN rough single points on the proposed forms in our DFT code, 7 runs (211 atoms): 24 to 100 s each on 16 vCPUs (AMD EPYC 9755, Intel Xeon 6975P-C).", "r²SCAN relaxation in our DFT code, 38 runs (210 to 211 atoms): 12 to 29 s each on one H100.", "relaxations with a learned potential, and not DFT, 6 runs (211 atoms): 8 to 25 s each on one shared H100.", "r²SCAN single point with a search for lower states in our DFT code, 5 runs (211 atoms): 14 to 18 s each on one H100.", "HSE06 relaxation in our DFT code (210 atoms): 489 s on 16 vCPUs (AMD EPYC).", "HSE06 single point with a search for lower states in our DFT code (210 atoms): 40 s on one H200.", "HSE06 relaxation in our DFT code, 12 runs (211 to 421 atoms): 16 to 230 s each on one H100.", "HSE06 single point with a search for lower states in our DFT code, 5 runs (211 atoms): 35 to 46 s each on one H100.", "HISS single point with a search for lower states in our DFT code, 3 runs (211 atoms): 71 to 110 s each on one H100.", "HISS single point with a search for lower states in our DFT code (210 atoms): 93 s on one H200.", "TASK single point with a search for lower states in our DFT code, 3 runs (211 atoms): 16 to 18 s each on one H100.", "TASK single point with a search for lower states in our DFT code (210 atoms): 315 s on 16 vCPUs (AMD EPYC).", "HSE06 relaxation in our DFT code (420 atoms): 94 s on one H200."]}